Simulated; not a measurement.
{"formula": "BiMn2O2(PO4)", "space_group": "Pnma", "property": "orbital make-up of the electronic states", "method": {"name": "r²SCAN+U (U = 1.7 eV on Mn), with Löwdin's projections of the states", "program": "our DFT code", "known_error": "In our tests on eleven compounds of Cr to Ni, VASP's U, which acts on other orbitals than our DFT code's, gave the d states 1 to 9 points more of the valence edge, in one made the lowest empty state another band's, and moved the d states' centre up by up to 0.4 eV and the anion's p down by up to 0.6 in the five where those were compared, while another choice of orbitals often changes a share by 10 to 60% of itself."}, "notes": ["Our DFT code projects the states on free atoms' orbitals, made orthogonal by Löwdin's method, and our own script averages over energy, so counts and shares are approximate.", "A shell's centre is the mean energy of the middle 80% of its filled states, over all its element's atoms, and its marks are the means around their 10% and 90% points. Its count includes its share of the bonds, so a formally empty shell has one too.", "What a shell has below the lowest energy that is counted, as in the 2s bands of N, O and F, is left out, so its count can be short.", "Energies are from the valence-band top, and states are counted down to −12 eV, or −17 for Bi 6s. A shell may have gaps between its marks, so its centre is a mean and needn't be a level. Weight in a distant band can pull a mark far out, and the centre too.", "The U lowers the filled states of the shell that it acts on and raises the empty ones, so these figures depend on its size.", "The shares of the highest filled and the lowest empty state are means over any states that are degenerate with them. Those within 0.3 eV can differ, since a flatter band nearby can outweigh that state.", "The rest of the states lies in shells that aren't named, such as most elements' outer s, or in no orbital, as between the atoms. Most metals' empty p shells aren't projected on, so their neighbours' counts and shares take in part of that weight.", "These states are calculated without spin–orbit coupling, which would split Bi 6p.", "The remaining notes are on the crystal's structure and ground state.", "In our tests on oxides, the gap in r²SCAN with a U missed measured ones by 0.5 eV on average, and was about as often too wide as too narrow.", "With spin–orbit coupling a gap in r²SCAN+U is usually too narrow, so it needn't be nearer the real one than the gap without.", "r²SCAN+U can choose the wrong magnetic order, or give one to a crystal that really has none."], "caution": "The crystal's structure or ground state is in some doubt; see the notes after the results.", "structure": {"cell": {"a": 12.091, "b": 5.389, "c": 8.109}, "sites": [["Bi", "4c", 0.0947, 0.25, 0.0123], ["Mn", "4c", 0.3982, 0.25, 0.1902], ["Mn", "4c", 0.4017, 0.25, 0.7931], ["P", "4c", 0.1974, 0.25, 0.4685], ["O", "4c", 0.2394, 0.25, 0.2891], ["O", "4c", 0.294, 0.25, 0.5902], ["O", "8d", 0.0057, 0.5027, 0.8341], ["O", "8d", 0.1263, 0.013, 0.492]], "relaxed_in": "r²SCAN+U (U = 1.7 eV on Mn)", "starting_structure": "a calculated one from the Materials Project"}, "values": {"filled_shells": {"Bi 6s": {"electrons_per_atom": 1.7, "centre_eV": -9.31, "lower_mark_eV": -11.1, "upper_mark_eV": -2.6}, "Bi 6p": {"electrons_per_atom": 1.4, "centre_eV": -4.39, "lower_mark_eV": -6.2, "upper_mark_eV": -1.8}, "Mn 3d": {"electrons_per_atom": 5.2, "centre_eV": -2.67, "lower_mark_eV": -5.2, "upper_mark_eV": -0.9}, "P 3p": {"electrons_per_atom": 1.1, "centre_eV": -6.73, "lower_mark_eV": -7.5, "upper_mark_eV": -3.9}, "O 2p": {"electrons_per_atom": 5.1, "centre_eV": -4.23, "lower_mark_eV": -7.6, "upper_mark_eV": -1.8}}, "shares_within_0.3_eV_of_the_valence_band_top_percent": {"Mn 3d": 49, "O 2p": 46, "Bi 6p": 1, "the rest": 3}, "shares_within_0.3_eV_of_the_conduction_band_bottom_percent": {"Bi 6p": 59, "O 2p": 8, "Mn 3d": 4, "Bi 6s": 2, "the rest": 26}, "shares_of_the_highest_filled_state_percent": {"O 2p": 50, "Mn 3d": 47, "the rest": 3}, "shares_of_the_lowest_empty_state_percent": {"Bi 6p": 59, "O 2p": 6, "Mn 3d": 5, "Bi 6s": 2, "the rest": 27}}, "ground_state": {"method": "r²SCAN+U", "program": "our DFT code", "energy_above_hull_meV_per_atom": 0, "magnetic_order": "antiferromagnetic"}, "notes_on_the_results": {"notes": ["The remaining notes are on the crystal's structure and ground state.", "The ground state's band edges weren't searched for again with spin–orbit coupling, so its gap with that may be too wide."]}, "run_times": {"this_property": ["Our DFT code, r²SCAN+U single point with density of states (40 atoms, 45 k-points, 385-point k-mesh for the density of states, spin-polarised): 5.6 min on 16 vCPUs (AMD EPYC)."]}}